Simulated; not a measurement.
{"formula": "Ca2MnF6", "space_group": "P4_2/mnm", "property": "magnetic ground state among collinear orders", "method": {"name": "r²SCAN+U (U = 1.7 eV on Mn)", "program": "dft", "known_error": "On oxides and halides with a U in our tests, it told rightly whether a magnet has a net moment or is an antiferromagnet in 158 of 184, missed measured ordered moments by 0.3 μB on average, and gave an order to 10 of 11 that really have none. Its competing phases and elements may have used one too. Put on one zero, their energies agreed within 0.13 meV per atom in nine of ten, but about one magnetic run in fifty ended in another state."}, "notes": ["The moments are spins alone, and a site's is that within a sphere whose radius is about 0.4 of its atom's shortest bond.", "In our tests on five chlorides and bromides, the gap in r²SCAN with a U was up to 1.5 eV too narrow. We have tested no fluoride, whose gap may be several eV too narrow."], "caution": "Some of these results are doubtful; see the notes after them.", "values": {"magnetic_order": "ferromagnetic", "kind_of_order_is_decided_in_this_method": false, "net_moment_μB_per_formula_unit": 5.0, "magnetisation_T": 0.43, "site_moments_μB": {"Mn": 4.29}, "list_of_orders": [{"order": "spins opposed in half of the Mn–Mn pairs at 5.07 Å and half at 6.33 Å", "energy_meV_per_magnetic_atom": 0.0}, {"order": "parallel spins", "energy_meV_per_magnetic_atom": 0}, {"order": "spins opposed in none of the Mn–Mn pairs at 5.07 Å and half at 6.33 Å", "energy_meV_per_magnetic_atom": 0.1}, {"order": "spins opposed in all of the Mn–Mn pairs at 5.07 Å and half at 6.33 Å", "energy_meV_per_magnetic_atom": 0.1}]}, "structure": {"cell": {"a": 5.075, "c": 10.419}, "sites": [["Ca", "4e", 0, 0, 0.3339], ["Mn", "2a", 0, 0, 0], ["F", "4f", 0.2961, 0.2961, 0], ["F", "8j", 0.3113, 0.3113, 0.3405]], "relaxed_in": "r²SCAN+U (U = 1.7 eV on Mn)", "starting_structure": "a calculated one from the Alexandria database"}, "ground_state": {"method": "r²SCAN+U", "program": "dft", "energy_above_hull_meV_per_atom": 60}, "notes_on_the_results": {"notes": ["By their coarse meshes of k-points, the list's energies can be several meV off.", "The lowest orders that were compared lie within 1 meV per magnetic atom of each other, so in this method the crystal would order only below about 10 K, if at all, unless other pairs of spins couple more strongly.", "The magnetic order is undecided, since the lowest states are too close to rank with confidence. One of them has opposed spins and no net moment, and the values are for another.", "This is the lowest state found from five collinear starts. The list's distances and energies, per Mn, are from rougher runs with fewer k-points, on the structure relaxed from parallel spins. With the full k-points, and relaxed only where that promised a gain, the best other state lies within 0.1 meV per Mn of it. The gap depends on the order: in r²SCAN+U and on the same k-points, another state, with opposed spins and no net moment, has a gap that is 0.24 eV wider. The list leaves out further states, from +0.1 up."]}}